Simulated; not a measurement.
{"formula": "InTiS2", "space_group": "C2/m", "property": "relaxed structure and formation energy", "method": {"name": "r²SCAN", "program": "dft", "known_error": "On compounds other than oxides and halides in our tests, it missed measured formation enthalpies by 0.06 eV per atom and volumes by 1.6% on average. Its competing phases and elements may have used any of our builds. Put on one zero, their energies agreed within 0.13 meV per atom in nine of ten, but about one magnetic run in fifty ended in another state."}, "notes": ["A learned potential took the relaxation's first steps, and DFT finished it. No distortion of lower symmetry was looked for, except any that an order of spins or orbitals brings, so the crystal may be unstable against one.", "The hull is built from a list of measured and predicted phases of these elements, in the same method. Most of those were relaxed by a learned potential and then loosely by DFT, which in a few left the potential's cell as it was.", "In our tests the cohesive energies of 22 transition metals missed by 0.4 eV per atom on average, and a compound carries its elements' errors in proportion.", "The states at the Fermi level are averaged over about 0.1 eV.", "The formation energy is relative to tetragonal In, ω-Ti (lower in r²SCAN than its usual form) and orthorhombic S₈."], "caution": "Some of these results are doubtful; see the notes after them.", "values": {"formation_energy_eV_per_atom": -1.162, "energy_above_hull_meV_per_atom": 43, "cohesive_energy_eV_per_atom": 4.41, "band_gap_eV": 0.0, "states_at_fermi_level_per_eV_per_atom": 0.51, "unenhanced_sommerfeld_coefficient_mJ_per_K2_per_mol_of_atoms": 1.21, "density_g_per_cm3": 4.54, "volume_Å3_per_atom": 20.75, "magnetic_order": "none", "dimensions_of_bonding": 3, "is_polar": false, "nearest_neighbours_Å": {"Ti–S": 2.43, "In–S": 3.19}, "neighbours": {"In": "4 S at 3.19 Å and 6 In (4 at 3.40 and 2 at 3.42 Å)", "Ti": "6 S (2 at 2.43 and 4 at 2.44 Å) and 6 Ti (4 at 3.40 and 2 at 3.42 Å) [TiS₆ octahedron]", "S": "3 Ti (1 at 2.43 and 2 at 2.44 Å) and 2 In at 3.19 Å"}, "lowest_mixture_of_other_formulas": [{"formula": "Ti3S4", "space_group": "P6_3/m", "share_of_atoms": 0.583, "formation_energy_eV_per_atom": -1.663, "structure_is_by_analogy": true}, {"formula": "InS", "space_group": "P6_3/mmc", "share_of_atoms": 0.333, "formation_energy_eV_per_atom": -0.707, "structure_is_by_analogy": true}, {"formula": "In", "share_of_atoms": 0.083}], "energy_above_that_mixture_meV_per_atom": 43}, "structure": {"cell": {"a": 5.887, "b": 3.416, "c": 8.436, "beta": 101.93}, "sites": [["In", "2a", 0, 0, 0], ["Ti", "2c", 0, 0, 0.5], ["S", "4i", 0.3847, 0, 0.6742]], "relaxed_in": "r²SCAN", "before_relaxation": {"source": "a calculated one from the Alexandria database", "space_group": "C2/m", "cell": {"a": 5.892, "b": 3.427, "c": 8.374, "beta": 100.26}, "sites": [["In", "2a", 0, 0, 0], ["Ti", "2c", 0, 0, 0.5], ["S", "4i", 0.3777, 0, 0.6759]]}}, "notes_on_the_results": {"notes": ["Through its 4 S, In shares edges with 2 In and 2 Ti, and corners with 8 Ti. Through its 6 S, Ti shares edges with 2 In and 6 Ti, and corners with 8 In.", "Another structure of this formula, one from Alexandria in space group R-3m, lies 24 meV per atom below the crystal. That structure has a formation energy of −1.186 eV per atom and 21.4 Å³ per atom, and is listed with 4 atoms in its primitive cell. On its own mesh of k-points, that structure's gap is zero in r²SCAN.", "The InS in the mixture lies 5 meV per atom below a measured form, which is in space group Pnnm (COD 1540925).", "Weak moments appear on a coarse mesh of k-points, but not on the finest."]}, "run_times": {"relaxation_and_ground_state": ["The learned potential PET-MAD, first guess at the structure, which DFT may not use (4 atoms): 12 s on 4 vCPUs (AMD EPYC).", "r²SCAN single point, 7 runs: from 9 s (4 atoms, 400 k-points, light settings) to 20 s (8 atoms, 200 k-points, spin-polarised, light settings) on 4 vCPUs (Intel Xeon), summing to 1.7 min.", "r²SCAN single point, 2 runs (8 atoms, 200 k-points, spin-polarised, light settings): 8 s each on 16 vCPUs (AMD EPYC).", "r²SCAN relaxation, 5 runs (4 atoms): from 14 s (2,592 k-points, 6 steps) to 2.8 min (2,592 k-points, spin-polarised, 6 steps) on 16 vCPUs, summing to 4.8 min.", "r²SCAN single point with band energies (4 atoms, 576 k-points, bands at 704 k-points): 5 s on 16 vCPUs (AMD EPYC).", "Together these used 91 vCPU-minutes."]}}